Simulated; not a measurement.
{"formula": "Ti7Ni6", "space_group": "R-3m", "property": "relaxed structure and formation energy", "method": {"name": "r²SCAN", "program": "dft", "known_error": "On magnetic metals in our tests, it missed measured formation enthalpies by 0.08 eV per atom and volumes by 2% on average. Its competing phases and elements may have used any of our builds. Put on one zero, their energies agreed within 0.13 meV per atom in nine of ten, but about one magnetic run in fifty ended in another state."}, "notes": ["A learned potential took the relaxation's first steps, and DFT finished it. No distortion of lower symmetry was looked for, except any that an order of spins or orbitals brings, so the crystal may be unstable against one.", "The hull is built from a list of measured and predicted phases of these elements, in the same method. Most of those were relaxed by a learned potential and then loosely by DFT, which in a few left the potential's cell as it was.", "In our tests the cohesive energies of 22 transition metals missed by 0.4 eV per atom on average, and a compound carries its elements' errors in proportion.", "The states at the Fermi level are averaged over about 0.1 eV.", "A label such as Ti1 counts that element's sites, in the structure's order.", "The formation energy is relative to ω-Ti (lower in r²SCAN than its usual form) and ferromagnetic fcc Ni.", "Our list of phases has no other structure of this formula, so none was compared.", "r²SCAN can give a metal moments that are too large, or that the real one lacks, and can choose the wrong order."], "caution": "Some of these results are doubtful; see the notes after them.", "structure": {"cell": {"a": 4.842, "c": 25.944}, "sites": [["Ti", "3a", 0, 0, 0], ["Ti", "6c", 0, 0, 0.166], ["Ti", "6c", 0, 0, 0.3442], ["Ti", "6c", 0, 0, 0.4495], ["Ni", "18h", 0.1639, 0.8361, 0.7442]], "relaxed_in": "r²SCAN", "before_relaxation": {"source": "a calculated one from the Open Quantum Materials Database", "space_group": "R-3m", "cell": {"a": 4.839, "c": 25.88}, "sites": [["Ti", "3a", 0, 0, 0], ["Ti", "6c", 0, 0, 0.1664], ["Ti", "6c", 0, 0, 0.3467], ["Ti", "6c", 0, 0, 0.4516], ["Ni", "18h", 0.164, 0.836, 0.7446]]}}, "values": {"formation_energy_eV_per_atom": -0.349, "energy_above_hull_meV_per_atom": 23, "cohesive_energy_eV_per_atom": 5.02, "band_gap_eV": 0.0, "states_at_fermi_level_per_eV_per_atom": 1.02, "unenhanced_sommerfeld_coefficient_mJ_per_K2_per_mol_of_atoms": 2.41, "density_g_per_cm3": 6.5, "volume_Å3_per_atom": 13.51, "magnetic_order": "ferromagnetic", "kind_of_order_is_decided_in_this_method": false, "net_moment_μB_per_formula_unit": 3.08, "dimensions_of_bonding": 3, "is_polar": false, "nearest_neighbours_Å": {"Ni–Ni": 2.38, "Ti–Ni": 2.46}, "neighbours": {"Ti1": "6 Ni at 2.46 Å and 6 Ti at 2.81 Å [icosahedron]", "Ti2": "6 Ni (3 at 2.70 and 3 at 2.71 Å) and 9 Ti (3 at 2.80, 3 at 3.08 and 3 at 3.10 Å)", "Ti3": "9 Ni (3 at 2.67 and 6 at 2.98 Å) and 7 Ti (1 at 2.73, 3 at 2.81 and 3 at 2.85 Å)", "Ti4": "6 Ni at 2.62 Å and 8 Ti (2 at 2.62 to 2.73 and 6 at 3.08 to 3.10 Å)", "Ni": "4 Ni (2 at 2.38 and 2 at 2.46 Å) and 8 Ti at 2.46 to 2.98 Å [icosahedron]"}, "lowest_mixture_of_other_formulas": [{"formula": "TiNi", "space_group": "Cmcm", "share_of_atoms": 0.769, "formation_energy_eV_per_atom": -0.4, "structure_is_from": "the Materials Project"}, {"formula": "Ti2Ni", "space_group": "Fd-3m", "share_of_atoms": 0.231, "formation_energy_eV_per_atom": -0.28, "structure_is_from": "the Materials Project"}], "energy_above_that_mixture_meV_per_atom": 23}, "notes_on_the_results": {"notes": ["The relaxed crystal is itself among the listed phases, one from OQMD.", "The magnetic order is undecided, since the lowest states are too close to rank with confidence."]}, "run_times": {"relaxation_and_ground_state": ["The learned potential PET-OMat, first guess at the structure, which DFT may not use (13 atoms): 7 s on 4 vCPUs (AMD EPYC).", "r²SCAN single point, 18 runs: from 11 s (13 atoms, 242 k-points, light settings) to 5.1 min (26 atoms, 128 k-points, spin-polarised, light settings) on 4 vCPUs, summing to 23 min.", "r²SCAN single point, 4 runs (26 atoms, spin-polarised): from 15 s (121 k-points, light settings) to 41 s (128 k-points, light settings) on 16 vCPUs, summing to 2.0 min.", "r²SCAN single point, 3 runs (26 atoms, 128 k-points, spin-polarised, light settings): 4 s each on one H100 GPU, summing to 13 s.", "r²SCAN relaxation, 2 runs (spin-polarised): 17 s (13 atoms, 256 k-points, 5 steps) and 75 s (26 atoms, 289 k-points, 6 steps) on 16 vCPUs (AMD EPYC).", "r²SCAN single point (26 atoms, 121 k-points, spin-polarised, light settings): 6.1 min on 4 vCPUs (Intel Xeon Platinum 8124M).", "r²SCAN single point with band energies (13 atoms, 578 k-points, bands at 150 k-points, spin-polarised): 29 s on 16 vCPUs (Intel Xeon).", "Together these used 3.0 vCPU-hours and 13 s of an H100."]}}